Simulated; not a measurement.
{"formula": "HfTaNb4", "space_group": "C2/m", "property": "orbital make-up of the electronic states", "method": {"name": "r²SCAN, with Löwdin's projections of the states", "program": "our DFT code", "known_error": "In our tests on 61 crystals, our DFT code and VASP agreed within 0.05 eV on a centre and 1 point on a share nine times in ten, but another choice of orbitals often changes a share by 10 to 60% of itself, and typically moves a centre by 0.1 eV, or by 0.3 for an early metal's d and 0.7 for a metal's p."}, "notes": ["Our DFT code projects the states on free atoms' orbitals, made orthogonal by Löwdin's method, and our own script averages over energy, so counts and shares are approximate.", "A shell's centre is the mean energy of the middle 80% of its filled states, over all its element's atoms, and its marks are the means around their 10% and 90% points. Its count includes its share of the bonds, so a formally empty shell has one too.", "Energies are from the Fermi level, and states are counted down to −17 eV. A shell may have gaps between its marks, so its centre is a mean and needn't be a level. Weight in a distant band can pull a mark far out, and the centre too.", "Densities of states are of both spins, and are converged to about 5%, except beside narrow peaks and in dips. Those at the Fermi level are averaged over about 0.1 eV, so beside a steep edge they take in its tail.", "The rest of the states lies in shells that aren't named, such as most elements' outer s, or in no orbital, as between the atoms. Most metals' empty p shells aren't projected on, so their neighbours' counts and shares take in part of that weight.", "These states are calculated without spin–orbit coupling, which would split Hf 5d and Ta 5d."], "values": {"filled_shells": {"Hf 5d": {"electrons_per_atom": 3.0, "centre_eV": -1.59, "lower_mark_eV": -3.3, "upper_mark_eV": -0.2}, "Ta 5d": {"electrons_per_atom": 3.9, "centre_eV": -1.65, "lower_mark_eV": -3.3, "upper_mark_eV": -0.3}, "Nb 4d": {"electrons_per_atom": 4.3, "centre_eV": -1.63, "lower_mark_eV": -3.3, "upper_mark_eV": -0.3}}, "states_at_the_fermi_level_per_eV_per_atom": 1.58, "mean_states_per_eV_per_atom_in_ranges_from_the_fermi_level": {"−1.5 to 0 eV": 1.54, "−0.3 to 0 eV": 1.64, "0 to 0.3 eV": 1.3, "0 to 1.5 eV": 0.71}, "shares_at_the_fermi_level_percent": {"Nb 4d": 57, "Hf 5d": 15, "Ta 5d": 13, "the rest": 15}, "states_at_the_fermi_level_per_eV_per_atom_of_its_element": {"Hf 5d": 1.4, "Ta 5d": 1.22, "Nb 4d": 1.36}}, "structure": {"cell": {"a": 10.554, "b": 3.334, "c": 6.716, "beta": 108.86}, "sites": [["Hf", "2a", 0, 0, 0], ["Ta", "2c", 0, 0, 0.5], ["Nb", "4i", 0.3261, 0, 0.1704], ["Nb", "4i", 0.3273, 0, 0.6553]], "relaxed_in": "r²SCAN", "starting_structure": "a calculated one from the Alexandria database"}, "ground_state": {"method": "r²SCAN", "program": "our DFT code", "energy_above_hull_meV_per_atom": 42, "magnetic_order": "none"}, "notes_on_the_results": {"notes": ["Within 1.5 eV of the Fermi level the density of states, per eV and atom and averaged over about 0.1 eV, is highest (2.14) at −1.40 eV. It stays above half of that from −1.63 to +0.33 eV, which reaches beyond those 1.5 eV. Within 1.5 eV of the Fermi level it is lowest (0.34) at +1.10 eV.", "The remaining notes are on the crystal's structure and ground state.", "The crystal's relaxation began in space group P-1 with 6 atoms in the primitive cell, and ended within 0.03 Å of the higher symmetry of space group C2/m."]}, "run_times": {"this_property": ["Our DFT code, r²SCAN single point with density of states (6 atoms, 462 k-points, 3,003-point k-mesh for the density of states): 42 s on 16 vCPUs (AMD EPYC)."]}}